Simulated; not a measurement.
{"formula": "AgMgGe2O6", "space_group": "C2/c", "property": "magnetic ground state among collinear orders", "method": {"name": "r²SCAN", "program": "dft", "known_error": "On insulators without a U in our tests, it told rightly whether a magnet has a net moment or is an antiferromagnet in 124 of 135, missed measured ordered moments by 0.4 μB on average, and gave an order to 9 of 22 that really have none. Its competing phases and elements may have used any of our builds. Put on one zero, their energies agreed within 0.13 meV per atom in nine of ten, but about one magnetic run in fifty ended in another state."}, "notes": ["The moments are spins alone, and a site's is that within a sphere whose radius is about 0.4 of its atom's shortest bond.", "A label such as O1 counts that element's sites, in the structure's order."], "caution": "Some of these results are doubtful; see the notes after them.", "values": {"magnetic_order": "antiferromagnetic", "kind_of_order_is_decided_in_this_method": true, "net_moment_μB_per_formula_unit": 0.0, "site_moments_μB": {"Ag": [0.46, -0.46], "O1": [0.03, -0.03], "O2": [0.15, -0.15]}, "list_of_orders": [{"order": "the ground state's order (spins opposed in none of the Ag–Ag pairs at 3.18 Å, all at 5.89 Å and all at 6.91 Å)", "energy_meV_per_magnetic_atom": -9.8}, {"order": "spins opposed in half of the Ag–Ag pairs at 3.18 Å, all at 5.89 Å and half at 6.91 Å", "energy_meV_per_magnetic_atom": -5.3}, {"order": "spins opposed in none of the Ag–Ag pairs at 3.18 Å, half at 5.89 Å and half at 6.91 Å", "energy_meV_per_magnetic_atom": -5.1}, {"order": "spins opposed in all of the Ag–Ag pairs at 3.18 Å, all at 5.89 Å and none at 6.91 Å", "energy_meV_per_magnetic_atom": -0.8}, {"order": "parallel spins", "energy_meV_per_magnetic_atom": 0}]}, "structure": {"cell": {"a": 9.822, "b": 9.718, "c": 5.148, "beta": 101.56}, "sites": [["Ag", "4e", 0, 0.0961, 0.25], ["Mg", "4e", 0, 0.7248, 0.25], ["Ge", "8f", 0.1983, 0.4093, 0.2954], ["O", "8f", 0.1141, 0.279, 0.1097], ["O", "8f", 0.1203, 0.1099, 0.6416], ["O", "8f", 0.1485, 0.4336, 0.6102]], "relaxed_in": "r²SCAN", "starting_structure": "a calculated one from the Alexandria database"}, "ground_state": {"method": "r²SCAN", "program": "dft", "energy_above_hull_meV_per_atom": 85}, "notes_on_the_results": {"notes": ["By their coarse meshes of k-points, the list's energies can be several meV off.", "In a separate calculation of its elastic constants at 0 K, a strain lowered the structure's energy, so it came out mechanically unstable. These values are for it undistorted.", "Spins are parallel out to 5.15 Å, and opposed in all of the Ag–Ag pairs at 5.88 Å and in all at 6.69 Å. The spins form alternating (100) layers, 4.8 Å apart.", "This is the lowest state found from 11 collinear starts. The list's distances and energies, per Ag, are from rougher runs with fewer k-points, on the structure relaxed from parallel spins. With the two compared states relaxed and with the full k-points, this state lies 10.0 meV per Ag below parallel spins. The list leaves out further states, from −0.1 up.", "Without a U, the gap in r²SCAN of a compound with moments on an open d shell can be several times too narrow."]}}